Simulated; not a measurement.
{"formula": "Zr2Ni3Ga", "space_group": "P6_3/mmc", "property": "orbital make-up of the electronic states", "method": {"name": "r²SCAN, with Löwdin's projections of the states", "program": "our DFT code", "known_error": "In our tests on 61 crystals, our DFT code and VASP agreed within 0.05 eV on a centre and 1 point on a share nine times in ten, but another choice of orbitals often changes a share by 10 to 60% of itself, and typically moves a centre by 0.1 eV, or by 0.3 for an early metal's d and 0.7 for a metal's p."}, "notes": ["Our DFT code projects the states on free atoms' orbitals, made orthogonal by Löwdin's method, and our own script averages over energy, so counts and shares are approximate.", "A shell's centre is the mean energy of the middle 80% of its filled states, over all its element's atoms, and its marks are the means around their 10% and 90% points. Its count includes its share of the bonds, so a formally empty shell has one too.", "Energies are from the Fermi level, and states are counted down to −12 eV, or −17 for Zr 4d, Ga 4s and Ga 4p. A shell may have gaps between its marks, so its centre is a mean and needn't be a level. Weight in a distant band can pull a mark far out, and the centre too.", "Densities of states are of both spins, and are converged to about 5%, except beside narrow peaks and in dips. Those at the Fermi level are averaged over about 0.1 eV, so beside a steep edge they take in its tail.", "The rest of the states lies in shells that aren't named, such as most elements' outer s, or in no orbital, as between the atoms. Most metals' empty p shells aren't projected on, so their neighbours' counts and shares take in part of that weight."], "values": {"filled_shells": {"Zr 4d": {"electrons_per_atom": 3.1, "centre_eV": -2.42, "lower_mark_eV": -5.0, "upper_mark_eV": -0.3}, "Ni 3d": {"electrons_per_atom": 8.8, "centre_eV": -2.27, "lower_mark_eV": -3.5, "upper_mark_eV": -1.0}, "Ga 4s": {"electrons_per_atom": 1.2, "centre_eV": -7.52, "lower_mark_eV": -8.9, "upper_mark_eV": -3.3}, "Ga 4p": {"electrons_per_atom": 2.7, "centre_eV": -3.3, "lower_mark_eV": -5.8, "upper_mark_eV": -0.6}}, "states_at_the_fermi_level_per_eV_per_atom": 0.72, "mean_states_per_eV_per_atom_in_ranges_from_the_fermi_level": {"−1.5 to 0 eV": 1.07, "−0.3 to 0 eV": 0.73, "0 to 0.3 eV": 0.81, "0 to 1.5 eV": 0.83}, "shares_at_the_fermi_level_percent": {"Zr 4d": 46, "Ni 3d": 40, "Ga 4p": 5, "Ga 4s": 1, "the rest": 8}, "states_at_the_fermi_level_per_eV_per_atom_of_its_element": {"Zr 4d": 1.01, "Ni 3d": 0.57, "Ga 4s": 0.033, "Ga 4p": 0.22}}, "structure": {"cell": {"a": 5.027, "c": 7.895}, "sites": [["Zr", "4f", "1/3", "2/3", 0.0564], ["Ni", "6h", 0.8297, 0.6594, 0.25], ["Ga", "2a", 0, 0, 0]], "relaxed_in": "r²SCAN", "starting_structure": "a calculated one from the Alexandria database"}, "ground_state": {"method": "r²SCAN", "program": "our DFT code", "energy_above_hull_meV_per_atom": 54, "magnetic_order": "none"}, "notes_on_the_results": {"notes": ["Within 1.5 eV of the Fermi level the density of states, per eV and atom and averaged over about 0.1 eV, is highest (2.59) at −1.40 eV. It stays above half of that from −1.73 to −1.23 eV, which reaches beyond those 1.5 eV. Within 1.5 eV of the Fermi level it is lowest (0.15) at +1.25 eV."]}, "run_times": {"this_property": ["Our DFT code, r²SCAN single point with density of states (12 atoms, 320 k-points, 2,025-point k-mesh for the density of states): 24 s on 16 vCPUs (AMD EPYC)."]}}